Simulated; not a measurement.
{"material": "amorphous Ta₂O₅", "defect": "S in place of O", "method": "These results are calculated by density functional theory, in the hybrid HSE06 unless a key names another functional. The film is modelled by 6 periodic cells, with no surface, which were chosen from 8 for a low energy and a wide gap. First the learned potential PET-MAD-S 1.6 quenched them from the melt at about 70 K/ps, with springs to keep hot anions from pairing. r²SCAN then aged each by keeping whichever of over 100 local disturbances lowered it, and r²SCAN+rVV10 relaxed it to zero stress. Plain r²SCAN then relaxed its atoms once more. Each site is a random O atom of a cell. The film only relaxes about the defect, and isn't melted or annealed with it, so an impurity that was there during growth may be bonded otherwise. Our plane-wave PAW DFT code relaxed each charge at fixed volume and spin, first in r²SCAN (500 eV) from distorted starts and from the neighbouring charges' structures, and then in HSE06 (450 eV) from the best of those, at Γ. Spin–orbit coupling and zero-point motion are left out. Charged cells have Kumagai and Oba's correction, and vertical levels that of Gake et al., both in our own code, with the film's dielectric constants from perturbation theory in r²SCAN, at Γ in one to three of its cells.", "known_error": "In our tests, mostly on vacancies, H and main-group guests in oxides and nitrides, a site's thermodynamic level in HSE06 moved by 0.05 eV in VASP at the same structures (root mean square), by 0.2 in a cell four times as large, and by 0.2 with 60% more starts, which moved a mean of six sites by 0.1. Most hardly moved, and a few by 1 eV or more. Those starts moved HSE06's vertical levels by 0.4 eV, and formation energies in both HSE06 and r²SCAN by 0.2, apart from two sites in Si₃N₄. Where we compared them, HSE06's gaps of such cells lay from about 1.5 eV under measured ones (SiO₂ and AlN) to about 1 over (Nb₂O₅), so whether a level near an edge is in a real film's gap isn't settled.", "check_against_measurements": "In HSE06, eleven vertical levels in amorphous oxides were 0.9 eV from measured absorption, photoemission and detrapping energies (root mean square), which misses our bar of 0.6, though an absorption also has the attraction that these leave out. The error in a change was 1.2 eV, against 2.1 for predicting none. HSE06's thermodynamic levels in two silicate glasses failed against redox potentials in melts: under 80% of pairs were in order, and changes were worse than predicting none. A melt compensates each charge and these cells don't, and the errors follow the defect's charge, by about 1 eV for each unit.", "definitions": "A level is the Fermi level at which two relaxed charges are equal in energy, whatever barrier lies between them. A vertical level keeps the atoms of its first charge, and has no attraction between electron and hole. Each method's edges are its own highest filled and lowest empty levels of the same cell with nothing added. They can be tail states, and they and the film's own traps can lie on the miscoordinated atoms that a fast quench leaves. U is the level at which a charge gains an electron less that at which it loses one. It is given only at sites where every carrier is on or beside the defect, so its mean needn't be the difference of the mean levels. A carrier counts as spread if under about half of it lies in a sphere of 15 atoms' volume. So small a cell can't hold a shallow, hydrogen-like state. A state with no unpaired electron is spin-restricted. Each method has its own state of each charge, which is the lowest that it found, except that one with a spread carrier has to be 0.7 eV lower to count, and one with a carrier trapped elsewhere 0.5 eV. Charges that weren't tried can be lower, as the film itself can trap further carriers. A bond is any contact within 0.45 Å of the covalent radii's sum that no third atom bridges at over 80°. Formation energies have the Fermi level at the method's own valence edge, and exchange atoms with orthorhombic S₈ and O₂ molecules. They leave out what the glass itself gained, where undoing the defect shows a gain. An atom's spin or share is that in its Voronoi cell.", "charges_tried": ["+2", "+1", "0", "−1"], "site": "5 of 6", "place_angstrom": [9.14, 8.61, 0.85], "bonds_of_the_O_that_was_there_in_r2scan": "Ta at 1.91, Ta at 1.94 Å", "the_host_cells_atoms_by_number_of_bonds_in_r2scan": {"O": {"2": 46, "3": 28, "4": 1}, "Ta": {"5": 4, "6": 22, "7": 4}}, "structure_before_relaxing_made_from_the_r2scan_host": {"lattice_angstrom": [[11.188, -0.169, 0.145], [-0.169, 11.082, -0.002], [0.145, -0.003, 11.201]], "positions_angstrom": {"O1": [6.1, 0.51, 3.44], "O2": [3.11, 2.19, 7.35], "O3": [4.38, 4.87, 0.02], "O4": [6.13, 5.09, 5.58], "O5": [0.82, 10.47, 2.0], "O6": [4.6, 9.61, 4.82], "O7": [9.09, 10.78, 1.97], "O8": [0.57, 0.98, 8.39], "O9": [0.73, 4.13, 7.54], "O10": [9.71, 7.68, 3.4], "O11": [3.5, 2.63, 1.59], "O12": [9.59, 8.35, 9.29], "O13": [4.01, 9.97, 1.25], "O14": [8.76, 10.92, 9.41], "O15": [4.6, 9.09, 10.07], "O16": [3.33, 5.51, 2.93], "O17": [3.1, 0.1, 9.02], "O18": [5.71, 1.5, 1.23], "O19": [4.59, 2.23, 10.13], "O20": [6.05, 4.83, 8.09], "O21": [6.39, 0.8, 9.21], "O22": [9.71, 0.14, 6.88], "O23": [9.81, 6.3, 5.38], "O24": [10.11, 3.0, 6.06], "O25": [3.86, 6.84, 5.2], "O26": [0.37, 4.98, 4.87], "O27": [10.15, 3.55, 3.37], "O28": [6.95, 10.17, 12.5], "O29": [2.79, 3.98, 9.33], "O30": [-0.03, 6.55, 7.56], "O31": [8.14, 2.35, 8.05], "O32": [0.93, 9.66, 8.52], "O33": [7.57, 3.11, 5.21], "O34": [7.09, 9.66, 7.77], "O35": [0.01, 6.6, 10.35], "O36": [0.49, 1.55, 3.14], "O37": [0.89, 6.17, 2.88], "O38": [8.79, 1.08, 3.94], "O39": [1.52, 7.44, 5.15], "O40": [5.89, 5.18, 2.36], "O41": [2.36, 9.25, 3.44], "O42": [8.45, 7.59, 7.0], "O43": [1.82, 1.86, 10.88], "O44": [2.09, 7.64, 9.39], "O45": [1.74, 10.23, 5.74], "O46": [2.69, 7.3, 1.06], "O47": [7.92, 6.28, 9.79], "O48": [4.79, 10.83, 7.16], "O49": [7.19, 0.45, 6.14], "O50": [6.9, 3.79, 10.48], "O51": [0.43, 8.21, 1.3], "O52": [1.65, 4.66, 0.56], "O53": [2.71, 4.32, 5.5], "O54": [5.72, 6.98, 11.16], "O55": [10.16, 5.57, 1.59], "O56": [7.99, 1.14, 0.3], "O57": [3.09, 0.8, 3.71], "O58": [7.5, 2.82, 2.52], "O59": [0.53, 1.07, 5.44], "O60": [8.24, 5.35, 3.58], "O61": [7.25, 9.03, 10.39], "O62": [5.06, 3.07, 3.88], "O63": [3.33, 8.65, 7.23], "O64": [7.87, 9.23, 5.02], "O65": [10.68, -0.37, -0.19], "O66": [5.18, 7.85, 2.11], "O67": [5.91, 7.12, 8.54], "O68": [3.61, 5.64, 7.52], "O69": [5.64, 2.48, 7.24], "O70": [10.62, 9.77, 4.23], "O71": [2.04, 9.85, 10.88], "O72": [10.64, 8.9, 6.71], "O73": [8.71, 4.79, 7.34], "O74": [5.92, 7.94, 6.22], "Ta75": [8.67, 10.23, 11.2], "Ta76": [4.54, 1.67, 2.87], "Ta77": [6.48, 2.0, 10.72], "Ta78": [6.83, 4.14, 3.71], "Ta79": [2.9, 3.38, -0.1], "Ta80": [3.0, 8.69, 5.35], "Ta81": [2.57, 3.99, 7.44], "Ta82": [1.21, 0.3, 10.06], "Ta83": [7.77, 7.99, 8.67], "Ta84": [10.18, 5.46, 3.55], "Ta85": [0.65, 6.26, 0.85], "Ta86": [8.11, 0.46, 7.83], "Ta87": [3.06, 9.19, 9.05], "Ta88": [5.53, 8.94, 0.55], "Ta89": [11.35, 10.69, 7.07], "Ta90": [5.21, 6.3, 6.72], "Ta91": [6.24, 5.57, 9.9], "Ta92": [4.51, 6.12, 1.58], "Ta93": [7.18, 3.6, 6.96], "Ta94": [10.26, 9.18, 2.29], "Ta95": [4.57, 1.22, 8.19], "Ta96": [10.3, 2.02, 4.45], "Ta97": [7.61, 0.88, 2.38], "Ta98": [10.47, 4.8, 6.7], "Ta99": [0.14, 7.77, 8.89], "Ta100": [9.44, 8.26, 5.37], "Ta101": [1.36, 0.01, 3.9], "Ta102": [2.2, 5.79, 4.43], "Ta103": [6.16, 9.85, 5.91], "Ta104": [2.3, 9.15, 1.49], "S105": [9.14, 8.61, 0.85]}}, "gap_in_hse06_ev": 4.89, "gap_in_r2scan_ev": 3.77, "levels": [{"charges": "+2/+1", "above_valence_edge_in_hse06_ev": 3.14, "below_conduction_edge_in_hse06_ev": 1.75, "above_valence_edge_in_r2scan_ev": 2.12}, {"charges": "+1/0", "above_valence_edge_in_hse06_ev": 2.19, "below_conduction_edge_in_hse06_ev": 2.7, "above_valence_edge_in_r2scan_ev": 1.44}, {"charges": "0/−1", "above_valence_edge_in_hse06_ev": 4.28, "below_conduction_edge_in_hse06_ev": 0.61, "above_valence_edge_in_r2scan_ev": 3.49, "notes_on_hse06": ["Here the spin changes on the atoms beside the S, and hardly on the S itself."]}, {"charges": "+2/0", "above_valence_edge_in_hse06_ev": 2.66, "below_conduction_edge_in_hse06_ev": 2.22, "above_valence_edge_in_r2scan_ev": 1.78}], "vertical_levels": [{"from_charge": "+1", "to_charge": "0", "above_valence_edge_in_hse06_ev": 3.19, "below_conduction_edge_in_hse06_ev": 1.7}, {"from_charge": "0", "to_charge": "+1", "above_valence_edge_in_hse06_ev": 1.17, "below_conduction_edge_in_hse06_ev": 3.71}, {"from_charge": "−1", "to_charge": "0", "above_valence_edge_in_hse06_ev": 3.26, "below_conduction_edge_in_hse06_ev": 1.63}], "u_by_charge_in_hse06_ev": {"+1": -0.95, "0": 2.09}, "states_in_hse06": [{"charge": "+2", "unpaired_electrons": 0, "carriers": "on or beside the defect", "lowest_of_the_charges_tried_at_fermi_levels": "below 2.66 eV", "formation_energy_in_r2scan_ev": -0.23, "correction_included_in_hse06_ev": 0.36, "bonds_of_the_added_S": "O at 1.65, Ta at 2.64, Ta at 3.01 Å", "new_bonds_between_anions": ["O10–S105 at 1.65 Å"], "unpaired_electrons_tried_in_either_method": [0, 2], "starts": {"HSE06": 1, "r²SCAN": 16}, "largest_force_ev_per_angstrom": 0.019, "relaxed_positions_of_atoms_that_moved_over_0.15_angstrom": {"O3": [4.14, 4.71, 0.35], "O5": [1.04, 10.55, 1.92], "O7": [8.93, 10.86, 1.81], "O8": [0.48, 0.86, 8.49], "O9": [0.73, 3.96, 7.82], "O10": [9.0, 8.29, 2.59], "O11": [3.3, 2.43, 1.61], "O12": [9.67, 8.39, 9.13], "O14": [8.87, 11.06, 9.38], "O16": [3.39, 5.56, 3.08], "O18": [5.71, 1.71, 1.27], "O23": [9.96, 7.02, 4.5], "O24": [10.21, 2.82, 6.1], "O26": [0.07, 5.23, 5.1], "O27": [10.24, 3.44, 3.49], "O28": [6.75, 10.41, 12.24], "O34": [7.22, 9.72, 7.71], "O36": [0.44, 1.4, 3.12], "O37": [0.91, 5.93, 2.92], "O42": [8.51, 7.62, 6.77], "O43": [1.72, 1.73, 10.87], "O44": [2.13, 7.52, 9.28], "O46": [2.59, 7.18, 1.08], "O47": [8.16, 6.35, 9.64], "O52": [1.42, 4.55, 0.54], "O53": [2.42, 4.33, 5.6], "O54": [5.75, 6.82, 11.14], "O56": [7.94, 1.27, 0.22], "O60": [8.26, 5.3, 3.8], "O64": [7.72, 9.4, 4.89], "O65": [10.65, -0.72, 0.0], "O67": [6.07, 7.17, 8.5], "O70": [10.61, 9.73, 3.95], "O71": [2.0, 9.66, 10.84], "O72": [10.64, 8.99, 6.58], "O73": [8.71, 4.79, 7.15], "Ta75": [8.5, 10.42, 11.08], "Ta79": [2.79, 3.35, -0.01], "Ta83": [7.89, 8.06, 8.47], "Ta91": [6.51, 5.67, 9.82], "Ta94": [10.38, 9.54, 1.97], "Ta96": [10.29, 1.85, 4.46], "Ta98": [10.54, 4.51, 6.89], "Ta100": [9.37, 8.55, 5.25], "S105": [8.43, 8.07, 1.06]}}, {"charge": "+1", "unpaired_electrons": 1, "carriers": "on or beside the defect", "formation_energy_in_r2scan_ev": 1.9, "correction_included_in_hse06_ev": 0.16, "bonds_of_the_added_S": "Ta at 2.49, Ta at 2.57 Å", "atoms_with_most_spin": [{"atom": "S105", "spin": 0.83}], "unpaired_electrons_tried_in_either_method": [1], "starts": {"HSE06": 1, "r²SCAN": 14}, "largest_force_ev_per_angstrom": 0.02, "relaxed_positions_of_atoms_that_moved_over_0.15_angstrom": {"O7": [9.07, 10.63, 1.92], "O10": [9.92, 7.66, 3.6], "O12": [9.51, 8.42, 9.41], "O23": [9.68, 6.21, 5.47], "O30": [-0.15, 6.55, 7.65], "O35": [-0.04, 6.71, 10.45], "O61": [7.16, 9.14, 10.3], "O65": [10.66, -0.53, -0.18], "Ta94": [10.34, 9.26, 2.46], "S105": [8.68, 8.02, 1.08]}}, {"charge": "0", "unpaired_electrons": 0, "lowest_of_the_charges_tried_at_fermi_levels": "above 2.66 eV and below 4.28 eV", "formation_energy_in_r2scan_ev": 3.34, "bonds_of_the_added_S": "Ta at 2.34, Ta at 2.46 Å", "unpaired_electrons_tried_in_either_method": [0], "starts": {"HSE06": 1, "r²SCAN": 10}, "largest_force_ev_per_angstrom": 0.032, "relaxed_positions_of_atoms_that_moved_over_0.15_angstrom": {"O10": [9.9, 7.61, 3.57], "O28": [6.88, 10.29, 12.41], "S105": [8.7, 8.07, 1.04]}}, {"charge": "−1", "unpaired_electrons": 1, "carriers": "on or beside the defect", "lowest_of_the_charges_tried_at_fermi_levels": "above 4.28 eV", "formation_energy_in_r2scan_ev": 6.82, "correction_included_in_hse06_ev": -0.04, "bonds_of_the_added_S": "Ta at 2.33, Ta at 2.43 Å", "atoms_with_most_spin": [{"atom": "Ta75", "spin": 0.44, "from_the_added_atom_angstrom": 2.4, "bonds": "O at 1.97, O at 2.06, O at 2.07, O at 2.12, O at 2.19, O at 2.27, S at 2.43, O at 2.60 Å"}, {"atom": "Ta94", "spin": 0.22, "from_the_added_atom_angstrom": 2.3, "bonds": "O at 1.98, O at 2.01, O at 2.01, O at 2.02, O at 2.15, S at 2.33 Å"}], "unpaired_electrons_tried_in_either_method": [1], "starts": {"HSE06": 1, "r²SCAN": 10}, "largest_force_ev_per_angstrom": 0.024, "relaxed_positions_of_atoms_that_moved_over_0.15_angstrom": {"O10": [9.9, 7.57, 3.6], "O12": [9.54, 8.43, 9.45], "O23": [9.68, 6.19, 5.49], "O28": [6.87, 10.28, 12.41], "O30": [-0.15, 6.54, 7.66], "O61": [7.12, 9.08, 10.3], "S105": [8.56, 8.0, 1.15]}}]}